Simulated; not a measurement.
{"formula": "MnC2O4·2H2O", "space_group": "C2/c", "property": "band gap and magnetic moments under pressure", "method": {"name": "r²SCAN+U+rVV10 (U = 1.7 eV on Mn), from cells of slightly less and more volume with the shape and atoms relaxed, at 0 K", "program": "dft", "known_error": "In our tests of r²SCAN on nine mostly stiff crystals without moments, the gap's dE/d ln V was on average 1.0 eV from the measured one and its dE/dP 7 meV per GPa, though a soft crystal's error per GPa can be many times that, and those tests say nothing of a magnet's slopes."}, "notes": ["Its molecules, chains or layers are only weakly bound to one another, so the modulus, and any slope per GPa, is rough.", "The remaining notes are on the crystal's structure and ground state.", "In our tests on oxides of divalent Mn or Ni, the gap in r²SCAN with a U was mostly too narrow, by up to 1.8 eV.", "r²SCAN+U+rVV10 can choose the wrong magnetic order, or give one to a crystal that really has none."], "structure": {"cell": {"a": 11.062, "b": 5.664, "c": 9.366, "beta": 124.23}, "sites": [["Mn", "4e", 0, 0.0549, 0.25], ["H", "8f", 0.1774, 0.1636, 0.1474], ["H", "8f", 0.2236, 0.3822, 0.6508], ["C", "8f", 0.0513, 0.444, 0.8503], ["O", "8f", 0.0884, 0.3589, 0.4245], ["O", "8f", 0.0892, 0.2464, 0.9229], ["O", "8f", 0.1929, 0.0577, 0.2388]], "relaxed_in": "r²SCAN+U+rVV10 (U = 1.7 eV on Mn)", "starting_structure": "a measured one from the Crystallography Open Database"}, "values": {"gap_slope_with_pressure_meV_per_GPa": -108, "gap_slope_with_log_volume_eV": 2.16, "least_direct_gap_slope_with_log_volume_eV": 2.12, "log_moment_slope_with_log_volume": 0.01, "hydrostatic_bulk_modulus_GPa": 20.1}, "ground_state": {"method": "r²SCAN+U+rVV10", "program": "dft", "energy_above_hull_meV_per_atom": 49, "band_gap_eV": 2.56, "magnetic_order": "antiferromagnetic"}, "notes_on_the_results": {"notes": ["With 2% less and more volume (steps of 0.02 in ln V), and the shape and atoms relaxed, in the same magnetic order, the pressure changes by +0.44 and −0.36 GPa, which is a bulk modulus of 20.1 GPa. Each 1% of volume changes a by 0.89%, b by 0.06% and c by 0.33%, and the angles too.", "The r²SCAN+U+rVV10 gap changes by −42 meV when squeezed and by +44 meV when stretched, so dE/d ln V is 2.16 eV and dE/dP is −107.6 meV per GPa.", "The least direct gap changes by −41 meV when squeezed and by +43 meV when stretched, so its dE/d ln V is 2.12 eV and its dE/dP is −105.5 meV per GPa.", "The integral of the spin density's size, which is 0.38 μB per atom, changes by −0.02% when squeezed and by +0.02% when stretched, so d ln m/d ln V is 0.01.", "The remaining notes are on the crystal's structure and ground state.", "Its volume ends 7% smaller than in the measured structure from which it began. The calculation leaves out thermal and zero-point expansion."]}, "run_times": {"this_property": ["r²SCAN+U+rVV10 relaxation in a fixed cell, 9 runs (52 atoms, 96 k-points, spin-polarised): from 39 s (1 step) to 2.4 min (6 steps) on 16 vCPUs (AMD EPYC), summing to 14 min.", "r²SCAN+U+rVV10 single point with band energies, 3 runs (52 atoms, 96 k-points, bands at 81 k-points, spin-polarised): 56 to 77 s each on 16 vCPUs (AMD EPYC), summing to 3.2 min.", "Together these used 4.7 vCPU-hours."]}}